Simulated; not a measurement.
{"formula": "Cu6SnWS8", "space_group": "F-43m", "property": "point defect", "of": {"defect": "W vacancy"}, "method": {"name": "HSE06 supercell at one k-point, with the atoms held where r²SCAN left them after a search in PBEsol, and corrected for its size", "program": "VASP 6.6.1, with our DFT code for the band gap and the permittivities, and pydefect 0.10.1 for the correction", "known_error": "This sort of defect wasn't checked systematically, but donors' levels deeper than 0.1 eV were 0.3 eV from measured ones on average, and anion vacancies' 0.5 eV."}, "notes": ["Each charge's spin was chosen at a k-point that splits degenerate levels, and in PBEsol unless another came close there, so a higher one may be the true one.", "The remaining notes are on the crystal's structure and ground state.", "r²SCAN puts Cu's and Ag's filled d levels too high, so such a compound's gap is typically 0.6 to 1.1 eV too narrow, and can close."], "caution": "Some of these results are doubtful; see the notes after them.", "values": {"host_band_gap_eV": 1.6, "stable_charges": [0, -1, -2], "transition_levels": [{"charges": "0/-1", "above_valence_band_eV": 0.31, "below_conduction_band_eV": 1.29}, {"charges": "-1/-2", "above_valence_band_eV": 1.4, "below_conduction_band_eV": 0.2}]}, "structure": {"cell": {"a": 10.808}, "sites": [["Cu", "24f", 0.2515, 0, 0], ["Sn", "4c", 0.25, 0.25, 0.25], ["W", "4a", 0, 0, 0], ["S", "16e", 0.3803, 0.3803, 0.3803], ["S", "16e", 0.8795, 0.8795, 0.8795]], "relaxed_in": "r²SCAN", "starting_structure": "a calculated one from the Materials Cloud three-dimensional crystals database, as copied in the data set Massive Atomic Diversity"}, "ground_state": {"method": "r²SCAN", "program": "our DFT code", "energy_above_hull_meV_per_atom": 0, "magnetic_order": "none"}, "notes_on_the_results": {"notes": ["Charges from +4 to −6 were calculated, in a supercell of 64 atoms whose images lie 10.8 Å apart. There, at one mean-value k-point, away from Γ, VASP relaxed 56 defect structures with PBEsol, and then, with r²SCAN, the best at each charge that the defect held. A relaxation stops, often at its first step in the second functional, once it is predicted to gain under 4 meV more in the first or 8 meV in the second, and that gain is counted. One that runs out of steps may have up to 50 meV left. The size correction (after Kumagai and Oba) uses a static permittivity of 8.4.", "VASP then ran HSE06 on four of the defect's structures and on the perfect cell, with the atoms held. Those are the states that were stable in r²SCAN or might become so, and the hybrid hasn't tested any other charge. The valence-band top is the perfect cell's highest level, moved by r²SCAN's step from its k-point to the true top, and the gap of 1.6 eV is HSE06's by our DFT code. These values leave out spin–orbit coupling, which narrows the ground state's gap by 0.03 eV.", "A carrier is widely spread in the hybrid. In so small a cell its exchange with itself and the size correction then make its level too deep, so that isn't settled.", "A charge of +1 isn't counted, since its last carriers are probably the band's own, which only so small a cell holds near the defect.", "As the Fermi level rises through the gap, the defect's charge seems to go from +1 to 0, then −1, then −2. (+1/0) isn't settled, and came out 0.24 eV above the valence-band top and 1.36 eV below the conduction-band bottom. (0/−1) lies 0.31 eV above the valence-band top and 1.29 eV below the conduction-band bottom. (−1/−2) lies 1.40 eV above the valence-band top and 0.20 eV below the conduction-band bottom.", "Counting from the valence-band top, the study from r²SCAN's energies, in the same gap, has (0/−1) at 1.04 eV.", "At a charge of −2, with two unpaired electrons and 82% of the atoms' spin on two S and five Cu, its 4 nearest S (at first 2.26 Å away) move by under 0.05 Å on average, and its 6 nearest Cu (at first 2.72 Å away) move about 0.2 Å inwards. At a charge of −1, with one unpaired electron and 63% of the atoms' spin on one S and three Cu, its 4 nearest S (at first 2.26 Å away) move about 0.05 Å inwards, and its 6 nearest Cu (at first 2.72 Å away) move about 0.2 Å inwards. At a charge of 0, its 4 nearest S (at first 2.26 Å away) move about 0.05 Å inwards, and its 6 nearest Cu (at first 2.72 Å away) move about 0.2 Å inwards. At a charge of +1, with one unpaired electron and 74% of the atoms' spin on two S and six Cu, its 4 nearest S (at first 2.26 Å away) move about 0.1 Å inwards, and its 6 nearest Cu (at first 2.72 Å away) move about 0.2 Å inwards.", "At a charge of +1 a carrier has a wide orbital, which in so small a cell gains up to 0.10 eV too much by exchange with itself, so it may be bound that much less.", "At a charge of −4 or above, the vacancy's holes can bond the anions around it in many ways. So further starting structures brought those anions together, or moved one towards the empty site. The most promising new structures, if any, were also relaxed in r²SCAN, and count where it finds them clearly lower. A still lower one isn't ruled out. That near the conduction-band bottom, and at so high a charge, (−1/−2) may not lie in the gap at all, given the error of the correction for the cell's size.", "The remaining notes are on the crystal's structure and ground state.", "Learned potentials relaxed some other structures of this formula and put them higher, and DFT didn't calculate them, so one may still be lower."]}, "run_times": {"this_property": ["Our DFT code, r²SCAN single point (16 atoms, 3×3×3 k-mesh): 11 s on 4 vCPUs (AMD EPYC).", "Our DFT code, HSE06 single point (16 atoms, 4×4×4 k-mesh): 38 s on 16 vCPUs (AMD EPYC).", "Our DFT code, r²SCAN single point with band energies (16 atoms, 4×4×4 k-mesh, bands at 4 k-points): 13 s on 4 vCPUs (AMD EPYC).", "Our DFT code, r²SCAN DFPT Γ-point phonons, permittivity and Born charges with their ground state (16 atoms, 5×5×5 k-mesh, further k-points of its own for the field's response): 98 s on 16 vCPUs (AMD EPYC).", "pydefect, finite-size charge corrections, 71 runs: 2 to 6 s each on 4 vCPUs, summing to 3.2 min.", "Its runs, timed or not, include those on the perfect crystal, and the semilocal search for the defect's structures."]}}